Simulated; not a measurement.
{"material": "amorphous SiO₂/largely crystalline HfO₂ with an oxide layer of 50% La and 50% Zr, at 3.6×10¹⁴ cations/cm²", "family": "thinner and thicker dipole layers between amorphous silica and largely crystalline hafnia", "design": {"dopant": "La", "codopant": "Zr", "share": 50, "cations": 4}, "added_cations_1e14_per_cm2": {"La": 1.81, "Zr": 1.81}, "method": "Learned potentials made this structure. NEP89 quenched the two films, and PET-MAD relaxed them, and then, with every mass set to 25 u, melted the middle of the stack at 5000 K, held it at 3200 K for 4.5 ps, cooled it to 1400 K in 9 ps and then to 100 K, and relaxed it. r²SCAN at 500 eV (PAW, Γ point, dipole correction) then relaxed it for up to 12 steps, towards 0.12 eV/Å. Atoms tagged 0 stayed where the potentials put them, and those tagged 2 moved as one body. The undoped stacks' and crystalline oxides' values were calculated beforehand in the DFT code, with the same PAW files. A threshold shift is the vacuum step of a blank, which is the same stack with a layer of HfO₂, less this stack's. The blank's layer has as many cations as this one. What HSE06 adds to the blank is taken from a blank with eight. No cell was tested for whether bonds still join the silica to the hafnia.", "check_against_measurements": "At this dose the method failed its check. With La, Al and Y, mean shifts from the blank were 0.165 V off, where predicting no shift gives 0.166, though the three came out in the measured order. From the stack with no layer, which wasn't the check's zero, they were 0.05 V off. The measured values were interpolated or scaled from other doses, and the other elements and quantities are unchecked at this one. Measured with La alone, in other stacks: −55 mV for each 10¹⁴/cm² (Suarez-Segovia et al., IEEE Electron Device Letters), and −0.35 V from a cap of unknown dose (Sato et al., VLSI Symposium 2008). No measured shift was compared for Zr.", "limits": "There is no silicon channel, gate metal or fixed charge, and the layer was put at the interface by hand. The potentials have no explicit long-range electrostatics. PET-MAD's energies favour large dipoles more than r²SCAN's do, so it probably exaggerates differences between layers. The slab's free faces can set its gap. The melt's height is fixed by an assumed volume for each oxide, which the added thickness mostly repeats.", "note": "This is one small glass. Its step scatters from glass to glass by 0.6 to 1.2 V, depending on the layer, so only the mean of many is a prediction. A state's shares are as the DFT code divides it among the atoms, and another division would give other shares.", "zero_of_the_shifts": "The blank only adds HfO₂ to HfO₂, which should shift nothing, yet its vacuum step lies 0.21 ± 0.05 V from that of the stack with no layer, for an unknown cause. So the zero of these shifts is unsure by about that much, and those from the blank were mostly more negative than the measured ones.", "threshold_shift_of_all_cells_V": {"mean": -0.257, "standard_error": 0.071, "cells": 127, "mean_from_the_stack_with_no_layer": -0.046}, "r2SCAN": {"vacuum_step_hafnia_less_silica_eV": -1.517, "slab_gap_eV": 4.286, "highest_filled_state_shares": {"Si": 0.03, "O": 0.95, "Hf": 0.01, "La": 0.01, "Zr": 0.0}, "lowest_empty_state_shares": {"Si": 0.0, "O": 0.4, "Hf": 0.6, "La": 0.0, "Zr": 0.0}, "threshold_shift_V": 0.074, "largest_force_left_eV_per_angstrom": 0.091, "dopants": {"La": {"effective_coordination_number": 5.91, "oxygen_bond_angstrom": 2.451, "share_of_its_oxygens_on_Si": 0.36, "share_of_its_oxygens_on_Hf": 0.73}, "Zr": {"effective_coordination_number": 5.42, "oxygen_bond_angstrom": 2.105, "share_of_its_oxygens_on_Si": 0.17, "share_of_its_oxygens_on_Hf": 0.83}}, "Si_O_Si_bridges": 44, "oxygens_on_one_Si": 8, "O_O_bonds": 0}, "structure_from_the_learned_potentials": {"cell_angstrom": [10.5, 10.5, 28.0], "elements": "Si O O O O O O Si O Si O O Si O Si Si O O O O O O O Si O Si Si Si O Si O O Si O Si O O O Si Si O O O O O O Si Si O O O O O O Si Si O O O O O Si Si O O O O Si O Si O Si Hf O O Hf O O Hf Hf Hf O O Hf O O Hf O O O O O O Hf Hf O O Hf O O O O O O O O Hf O O Hf O O Hf Hf O O Hf O O O O O O Hf O Hf O O O Hf O O O Hf Hf Hf Hf O O O O O Hf Hf La O O Zr Zr O La O O O O", "tags": "11101010101011101001100101010110001111101001011000011100110100110100000121111222111222112121221211121112111222122122121122212111121221212121222211111111111", "positions_angstrom": [[8.596, 4.087, 13.289], [4.408, 0.663, 11.685], [1.525, 4.206, 14.415], [4.388, 4.452, 6.251], [2.966, 8.937, 12.128], [7.135, 4.186, 6.184], [1.849, 0.295, 10.714], [8.097, 5.47, 6.56], [8.187, 2.786, 12.292], [2.338, 1.19, 5.996], [6.793, 1.5, 9.947], [5.652, 2.505, 7.629], [5.295, 7.197, 9.84], [6.8, 6.537, 10.116], [1.005, 5.416, 13.438], [0.326, 8.301, 8.621], [7.858, 7.802, 14.918], [5.387, 7.601, 8.229], [7.51, 8.94, 7.162], [8.362, 9.323, 12.065], [5.051, 3.732, 14.735], [2.685, 3.723, 7.964], [7.8, 0.941, 7.753], [0.602, 1.362, 10.851], [9.202, 10.196, 5.607], [7.145, 2.745, 11.01], [0.176, 9.542, 5.938], [3.527, 5.173, 11.626], [9.549, 5.746, 5.859], [4.219, 2.22, 11.073], [0.388, 8.91, 11.797], [5.148, 8.707, 5.967], [6.307, 1.23, 8.4], [0.181, 9.492, 7.552], [1.774, 9.217, 11.01], [7.208, 4.927, 13.424], [9.542, 8.439, 9.641], [4.097, 6.139, 10.353], [7.315, 5.232, 9.275], [5.132, 10.328, 6.223], [9.941, 4.991, 12.921], [1.743, 5.409, 6.023], [5.978, 4.854, 8.465], [3.29, 3.535, 11.47], [0.517, 6.892, 7.83], [3.655, 1.961, 9.561], [5.645, 4.977, 13.939], [0.481, 6.482, 6.256], [0.49, 7.967, 5.471], [2.345, 2.781, 5.538], [3.814, 0.568, 5.678], [5.101, 8.626, 10.664], [1.675, 8.446, 9.58], [0.532, 1.923, 12.332], [2.765, 4.144, 6.393], [6.256, 7.944, 6.898], [7.744, 4.018, 10.219], [5.357, 9.17, 13.268], [8.501, 5.274, 8.135], [5.626, 2.944, 11.513], [6.557, 0.323, 5.56], [7.849, 10.387, 6.491], [4.547, 9.537, 11.913], [9.776, 0.454, 10.489], [1.267, 0.123, 5.366], [0.978, 2.445, 9.684], [5.297, 0.058, 7.849], [2.272, 2.344, 8.709], [1.971, 1.234, 7.579], [5.749, 4.013, 7.075], [7.004, 6.656, 6.28], [9.525, 9.409, 10.969], [9.897, 2.151, 22.199], [3.908, 9.459, 17.991], [5.518, 6.253, 14.957], [0.584, 5.579, 18.401], [7.169, 2.352, 16.999], [3.499, 3.9, 22.625], [2.057, 7.398, 21.104], [4.648, 5.648, 22.192], [8.602, 3.889, 16.74], [4.735, 4.092, 18.102], [1.81, 7.503, 19.016], [9.895, 5.65, 22.207], [5.897, 5.649, 20.607], [5.939, 0.398, 22.573], [0.48, 2.188, 18.458], [1.732, 3.873, 18.992], [8.748, 7.401, 22.634], [9.765, 5.711, 16.66], [8.751, 0.407, 22.634], [4.372, 1.606, 17.259], [8.748, 3.899, 22.629], [4.646, 9.146, 22.197], [0.225, 9.185, 18.497], [0.647, 9.144, 20.622], [4.726, 7.074, 18.19], [8.278, 0.545, 17.082], [1.487, 8.992, 16.786], [0.69, 3.902, 22.572], [6.788, 0.344, 18.748], [6.416, 8.962, 16.666], [7.121, 3.879, 19.062], [3.175, 9.147, 20.81], [7.246, 5.489, 16.942], [1.742, 0.395, 18.834], [2.986, 7.575, 17.379], [8.426, 2.152, 20.81], [0.691, 0.4, 22.572], [7.312, 7.4, 21.1], [2.044, 5.632, 12.144], [3.499, 7.398, 22.624], [9.898, 9.15, 22.209], [6.016, 5.538, 18.523], [8.425, 9.152, 20.823], [3.171, 5.649, 20.808], [5.674, 8.161, 14.957], [0.654, 2.149, 20.616], [7.164, 7.423, 18.882], [1.719, 2.14, 16.8], [0.645, 5.653, 20.62], [3.178, 2.147, 20.815], [5.94, 3.905, 22.572], [5.806, 2.338, 18.44], [3.5, 0.396, 22.628], [5.744, 8.983, 18.508], [2.108, 5.816, 17.036], [8.97, 3.49, 14.765], [0.098, 9.812, 14.388], [7.313, 0.402, 21.106], [9.208, 9.171, 16.995], [8.424, 5.652, 20.819], [5.939, 7.395, 22.568], [8.724, 9.346, 14.044], [7.31, 3.902, 21.1], [2.835, 0.408, 16.999], [4.646, 2.149, 22.204], [9.68, 0.458, 18.711], [5.9, 2.155, 20.622], [9.85, 7.321, 18.603], [0.689, 7.401, 22.582], [5.9, 9.145, 20.615], [2.061, 3.898, 21.099], [2.062, 0.398, 21.101], [0.514, 1.902, 14.545], [3.643, 8.148, 15.468], [9.689, 1.982, 16.734], [8.473, 7.235, 17.023], [1.806, 8.798, 14.574], [9.799, 3.904, 18.396], [3.321, 3.887, 16.186], [8.044, 0.314, 15.071], [1.082, 6.931, 14.134], [4.688, 5.443, 12.711], [2.518, 0.226, 15.005]]}, "structure_after_r2SCAN": {"cell_angstrom": [10.5, 10.5, 28.0], "elements": "Si O O O O O O Si O Si O O Si O Si Si O O O O O O O Si O Si Si Si O Si O O Si O Si O O O Si Si O O O O O O Si Si O O O O O O Si Si O O O O O Si Si O O O O Si O Si O Si Hf O O Hf O O Hf Hf Hf O O Hf O O Hf O O O O O O Hf Hf O O Hf O O O O O O O O Hf O O Hf O O Hf Hf O O Hf O O O O O O Hf O Hf O O O Hf O O O Hf Hf Hf Hf O O O O O Hf Hf La O O Zr Zr O La O O O O", "tags": "11101010101011101001100101010110001111101001011000011100110100110100000121111222111222112121221211121112111222122122121122212111121221212121222211111111111", "positions_angstrom": [[8.303, 4.133, 13.18], [4.394, 0.694, 11.649], [1.205, 4.145, 14.114], [4.388, 4.452, 6.251], [2.96, 8.981, 12.043], [7.135, 4.186, 6.184], [1.826, 0.362, 10.65], [8.097, 5.47, 6.56], [8.01, 2.738, 12.28], [2.338, 1.19, 5.996], [6.754, 1.462, 9.953], [5.652, 2.505, 7.629], [5.239, 7.171, 9.807], [6.736, 6.504, 10.14], [0.713, 5.365, 13.162], [0.326, 8.301, 8.621], [7.408, 7.628, 14.722], [5.387, 7.601, 8.229], [7.51, 8.94, 7.162], [8.299, 9.229, 11.934], [4.705, 3.582, 14.366], [2.685, 3.723, 7.964], [7.8, 0.941, 7.753], [0.528, 1.379, 10.739], [9.202, 10.196, 5.607], [7.057, 2.743, 10.955], [0.176, 9.542, 5.938], [3.312, 5.195, 11.453], [9.549, 5.746, 5.859], [4.15, 2.247, 11.031], [0.45, 8.973, 11.785], [5.148, 8.707, 5.967], [6.307, 1.23, 8.4], [0.181, 9.492, 7.552], [1.805, 9.288, 10.914], [6.886, 4.928, 13.259], [9.575, 8.36, 9.663], [3.974, 6.148, 10.212], [7.31, 5.233, 9.276], [5.132, 10.328, 6.223], [9.623, 5.0, 12.705], [1.743, 5.409, 6.023], [5.978, 4.854, 8.465], [3.174, 3.539, 11.364], [0.517, 6.892, 7.83], [3.643, 1.929, 9.521], [5.318, 4.921, 13.774], [0.481, 6.482, 6.256], [0.49, 7.967, 5.471], [2.345, 2.781, 5.538], [3.814, 0.568, 5.678], [5.054, 8.621, 10.597], [1.699, 8.486, 9.524], [0.367, 1.969, 12.182], [2.765, 4.144, 6.393], [6.256, 7.944, 6.898], [7.733, 3.99, 10.188], [5.389, 9.17, 13.148], [8.501, 5.274, 8.135], [5.532, 3.032, 11.378], [6.557, 0.323, 5.56], [7.849, 10.387, 6.491], [4.542, 9.567, 11.827], [9.758, 0.39, 10.387], [1.267, 0.123, 5.366], [0.923, 2.468, 9.596], [5.297, 0.058, 7.849], [2.272, 2.344, 8.709], [1.971, 1.234, 7.579], [5.749, 4.013, 7.075], [7.004, 6.656, 6.28], [9.522, 9.376, 10.941], [9.47, 2.044, 21.808], [3.45, 9.356, 17.639], [5.076, 6.084, 14.905], [0.224, 5.481, 18.045], [6.699, 2.211, 16.651], [3.073, 3.793, 22.234], [1.63, 7.292, 20.713], [4.221, 5.541, 21.801], [8.14, 3.769, 16.624], [4.304, 3.987, 17.74], [1.424, 7.383, 18.613], [9.469, 5.544, 21.816], [5.47, 5.542, 20.216], [5.512, 0.291, 22.182], [0.066, 2.076, 18.117], [1.352, 3.753, 18.603], [8.321, 7.295, 22.243], [9.39, 5.582, 16.412], [8.324, 0.3, 22.243], [3.923, 1.494, 16.887], [8.322, 3.792, 22.238], [4.219, 9.039, 21.806], [-0.177, 9.089, 18.107], [0.22, 9.037, 20.231], [4.339, 7.009, 17.664], [7.808, 0.416, 16.806], [1.082, 8.924, 16.398], [0.264, 3.795, 22.181], [6.351, 0.25, 18.44], [5.986, 9.1, 16.314], [6.723, 3.782, 18.642], [2.748, 9.04, 20.419], [6.858, 5.404, 16.633], [1.318, 0.295, 18.463], [2.537, 7.484, 16.924], [8.0, 2.045, 20.419], [0.264, 0.294, 22.181], [6.886, 7.294, 20.709], [1.776, 5.591, 11.869], [3.072, 7.292, 22.233], [9.471, 9.043, 21.818], [5.552, 5.451, 18.13], [7.999, 9.046, 20.432], [2.744, 5.542, 20.418], [5.273, 8.02, 14.766], [0.227, 2.043, 20.225], [6.725, 7.337, 18.502], [1.254, 2.005, 16.42], [0.218, 5.546, 20.229], [2.751, 2.041, 20.424], [5.513, 3.798, 22.181], [5.339, 2.232, 18.065], [3.073, 0.29, 22.237], [5.28, 8.896, 18.14], [1.736, 5.695, 16.658], [8.644, 3.549, 14.65], [-0.36, 9.711, 14.164], [6.887, 0.295, 20.715], [8.794, 9.063, 16.578], [7.998, 5.545, 20.428], [5.512, 7.288, 22.177], [8.266, 9.255, 13.937], [6.884, 3.795, 20.709], [2.397, 0.288, 16.602], [4.219, 2.042, 21.814], [9.237, 0.301, 18.388], [5.473, 2.048, 20.231], [9.454, 7.251, 18.293], [0.263, 7.294, 22.191], [5.473, 9.038, 20.224], [1.635, 3.792, 20.708], [1.636, 0.291, 20.71], [-0.073, 1.777, 14.33], [3.235, 8.138, 15.045], [9.205, 1.901, 16.532], [8.105, 7.09, 16.737], [1.409, 8.798, 14.057], [9.406, 3.814, 18.187], [2.907, 3.736, 15.777], [7.735, 0.387, 14.768], [0.765, 6.873, 13.842], [4.406, 5.559, 12.582], [2.088, 0.176, 14.609]]}, "run_times": ["melt and quench of 2 cells with the learned potential PET-MAD, 64 runs (155 atoms): 3,767 to 5,596 s each on 4 vCPUs (AMD EPYC, Intel Xeon).", "r²SCAN relaxation, 128 runs (155 atoms): 109 to 782 s each on 16 vCPUs (AMD EPYC, Intel Xeon).", "HSE06 single point, 3 runs (155 atoms): 532 to 714 s each on 16 vCPUs (AMD EPYC, Intel Xeon)."]}